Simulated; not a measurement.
{"formula": "HfMn2Pt8", "space_group": "C2/m", "property": "orbital make-up of the electronic states", "method": {"name": "r²SCAN, with Löwdin's projections of the states", "program": "our DFT code", "known_error": "In our tests on 61 crystals, our DFT code and VASP agreed within 0.05 eV on a centre and 1 point on a share nine times in ten, but another choice of orbitals often changes a share by 10 to 60% of itself, and typically moves a centre by 0.1 eV, or by 0.3 for an early metal's d and 0.7 for a metal's p."}, "notes": ["Our DFT code projects the states on free atoms' orbitals, made orthogonal by Löwdin's method, and our own script averages over energy, so counts and shares are approximate.", "A shell's centre is the mean energy of the middle 80% of its filled states, over all its element's atoms, and its marks are the means around their 10% and 90% points. Its count includes its share of the bonds, so a formally empty shell has one too.", "Energies are from the Fermi level, and states are counted down to −12 eV, or −17 for Hf 5d. A shell may have gaps between its marks, so its centre is a mean and needn't be a level. Weight in a distant band can pull a mark far out, and the centre too.", "Densities of states are of both spins, and are converged to about 5%, except beside narrow peaks and in dips. Those at the Fermi level are averaged over about 0.1 eV, so beside a steep edge they take in its tail.", "The rest of the states lies in shells that aren't named, such as most elements' outer s, or in no orbital, as between the atoms. Most metals' empty p shells aren't projected on, so their neighbours' counts and shares take in part of that weight.", "These states are calculated without spin–orbit coupling, which would split Hf 5d and Pt 5d.", "The remaining notes are on the crystal's structure and ground state.", "r²SCAN can give a metal moments that are too large, or that the real one lacks, and can choose the wrong order."], "structure": {"cell": {"a": 14.196, "b": 3.979, "c": 6.294, "beta": 106.6}, "sites": [["Hf", "2a", 0, 0, 0], ["Mn", "4i", 0.2752, 0, 0.3585], ["Pt", "4i", 0.0954, 0, 0.4529], ["Pt", "4i", 0.1829, 0, 0.9198], ["Pt", "4i", 0.3615, 0, 0.811], ["Pt", "4i", 0.4522, 0, 0.2778]], "relaxed_in": "r²SCAN", "starting_structure": "a calculated one from the Alexandria database"}, "values": {"filled_shells": {"Hf 5d": {"electrons_per_atom": 2.9, "centre_eV": -3.77, "lower_mark_eV": -6.4, "upper_mark_eV": -0.9}, "Mn 3d": {"electrons_per_atom": 5.5, "centre_eV": -3.1, "lower_mark_eV": -5.2, "upper_mark_eV": -1.2}, "Pt 5d": {"electrons_per_atom": 9.0, "centre_eV": -3.45, "lower_mark_eV": -5.9, "upper_mark_eV": -1.0}}, "states_at_the_fermi_level_per_eV_per_atom": 0.62, "mean_states_per_eV_per_atom_in_ranges_from_the_fermi_level": {"−1.5 to 0 eV": 0.93, "−0.3 to 0 eV": 0.73, "0 to 0.3 eV": 0.6, "0 to 1.5 eV": 0.43}, "shares_at_the_fermi_level_percent": {"Pt 5d": 69, "Mn 3d": 7, "Hf 5d": 7, "the rest": 17}, "states_at_the_fermi_level_per_eV_per_atom_of_its_element": {"Hf 5d": 0.46, "Mn 3d": 0.24, "Pt 5d": 0.58}}, "ground_state": {"method": "r²SCAN", "program": "our DFT code", "energy_above_hull_meV_per_atom": 96, "magnetic_order": "antiferromagnetic"}, "notes_on_the_results": {"notes": ["Within 1.5 eV of the Fermi level the density of states, per eV and atom and averaged over about 0.1 eV, is highest (1.27) at the lower end of that range. Within 1.5 eV of the Fermi level it is lowest (0.30) at +1.35 eV."]}, "run_times": {"this_property": ["Our DFT code, r²SCAN single point with density of states (22 atoms, 9×9×9 k-mesh, 17×17×17 k-mesh for the density of states, spin-polarised): 38 min on 16 vCPUs (Intel Xeon)."]}}